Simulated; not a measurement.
{"formula": "ZnSeO3", "space_group": "Pbca", "property": "surface energy and band edges", "of": {"face": "(0 1 0)", "termination": "O, with ZnO at 0.35 Å beneath it as cut"}, "method": {"name": "r²SCAN on a slab, with HSE06 for the band edges that are marked so", "program": "dft", "known_error": "In our tests on ten faces, ionisation energies were on average 0.4 eV off in HSE06 and 0.8 in r²SCAN, and up to 1.1 and 1.7 too low (MgO), and seven faces' affinities 0.3 and 0.4 eV off on average, and up to 0.9 and 1.2; the surface energy is untested."}, "notes": ["The band edges are the crystal's own, and leave out the face's states in the gap.", "The cut breaks 8.9 Zn–O (2.01 Å) bonds per nm², for the two new faces together.", "The slab is bare and stoichiometric. A learned potential (PET-OMat) chose its cut and starting positions, from which r²SCAN relaxed it, with its middle held. A reconstruction may have been missed.", "The remaining notes are on the crystal's structure and ground state.", "The gap in r²SCAN is typically 20 to 30% too narrow, by our tests."], "caution": "The crystal's structure or ground state is in some doubt; see the notes after the results.", "values": {"surface_energy_J_per_m2": 0.53, "ionisation_energy_eV": 7.14, "electron_affinity_eV": 2.46, "ionisation_energy_hse06_eV": 7.81, "electron_affinity_hse06_eV": 2.01, "gap_at_face_eV": 4.18, "filled_surface_states_above_valence_top_eV": 0.2, "empty_surface_states_below_conduction_bottom_eV": 0.3, "tensile_surface_stress_averaged_over_directions_N_per_m": 1.8, "outer_atoms_move_out_from_slab_middle_A": {"O": 0.07}}, "structure": {"cell": {"a": 6.222, "b": 11.983, "c": 7.246}, "sites": [["Zn", "8c", 0.1344, 0.0953, 0.1083], ["Se", "8c", 0.1098, 0.1425, 0.5439], ["O", "8c", 0.0185, 0.5933, 0.153], ["O", "8c", 0.1585, 0.5654, 0.5292], ["O", "8c", 0.1996, 0.233, 0.9666]], "relaxed_in": "r²SCAN", "starting_structure": "a measured one from the Crystallography Open Database", "slab": {"atoms": 80, "thickness_A": 24.0, "surface_cell": {"a": 6.22, "b": 7.25, "gamma": 90.0}}}, "ground_state": {"method": "r²SCAN", "program": "dft", "energy_above_hull_meV_per_atom": 0, "magnetic_order": "none"}, "notes_on_the_results": {"notes": ["Another cut of this face gives 0.52 J/m².", "The remaining notes are on the crystal's structure and ground state.", "Only estimates put some other structures of this formula higher, so one may still be lower. They rest partly on a stored DFT result in the DFT code's r²SCAN+rVV10, shifted by a fit to the scale of the DFT code's r²SCAN, and partly on a structure that a learned potential relaxed, and DFT didn't."]}, "run_times": {"this_property": ["The learned potential PET-OMat, first guess at the structure, which DFT may not use (40 atoms): 13 s on 4 vCPUs (Intel Xeon).", "The learned potential PET-OMat, screening and relaxations of candidate slabs, 4 runs: from 71 s (at most 128 atoms, 1 face) to 17 min (at most 128 atoms, 12 faces) on 16 vCPUs, summing to 28 min.", "r²SCAN relaxation in a fixed cell (80 atoms, 6 k-points, cell with vacuum, 6 steps): 80 s on 16 vCPUs (AMD EPYC).", "r²SCAN single point, 2 runs: 63 s (40 atoms, 24 k-points) and 96 s (80 atoms, 6 k-points, cell with vacuum) on 4 vCPUs.", "r²SCAN relaxation in a fixed cell, 7 runs (cell with vacuum): from 11 s (40 atoms, 9 k-points, 5 steps) to 79 s (120 atoms, 6 k-points, 5 steps) on 16 vCPUs (AMD EPYC), summing to 5.2 min.", "r²SCAN single point, 8 runs (cell with vacuum): from 13 s (40 atoms, 12 k-points) to 60 s (120 atoms, 8 k-points) on 16 vCPUs (AMD EPYC), summing to 4.0 min.", "r²SCAN single point, 5 runs (40 atoms): from 30 s (4 k-points, cell with vacuum) to 47 s (12 k-points, cell with vacuum) on 4 vCPUs (AMD EPYC), summing to 3.0 min.", "r²SCAN single point with band energies, 4 runs (cell with vacuum): from 47 s (80 atoms, 12 k-points, bands at 16 k-points) to 4.0 min (120 atoms, 8 k-points, bands at 14 k-points) on 16 vCPUs, summing to 7.8 min.", "r²SCAN single point with band energies, 2 runs (40 atoms, bands at 1 k-point): 19 s (12 k-points) and 21 s (18 k-points) on 4 vCPUs (AMD EPYC).", "HSE06 single point with band energies (40 atoms, 12 k-points, bands at 4 k-points): 55 s on 16 vCPUs (AMD EPYC).", "HSE06 single point, 4 runs (4 k-points, cell with vacuum): from 25 s (40 atoms) to 2.6 min (80 atoms) on 16 vCPUs (AMD EPYC), summing to 5.8 min.", "Together these used 15 vCPU-hours.", "These runs were for 4 cuts of its faces together."]}}